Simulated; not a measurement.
{"formula": "Y4Cu3In", "space_group": "R-3m", "property": "plasma frequency and Fermi velocity", "method": {"name": "r²SCAN", "program": "The DFT code and BoltzTraP2 26.3.1", "known_error": "In our tests on 28 metals, its plasma frequencies missed the measured ones by 13% in the median and were mostly too high, most of all in the magnets Fe and FeSn, at 1.7 and 2.6 times the measured."}, "notes": ["BoltzTraP2 interpolated the bands from 290 irreducible k-points. The sums over the Fermi surface are at 300 K, without spin–orbit coupling. The plasma frequency is Drude's, unscreened. All electrons are taken to have one mean free path λ, which isn't calculated. Correlations that make electrons heavier are left out."], "structure": {"cell": {"a": 5.017, "c": 24.553}, "sites": [["Y", "6c", 0, 0, 0.118], ["Y", "6c", 0, 0, 0.369], ["Cu", "3a", 0, 0, 0], ["Cu", "6c", 0, 0, 0.2457], ["In", "3b", 0, 0, 0.5]], "relaxed_in": "r²SCAN", "starting_structure": "a calculated one from the Alexandria database"}, "values": {"plasma_frequency_eV": 3.56, "rms_fermi_velocity_1e5_m_per_s": 4.0, "resistivity_times_mean_free_path_1e-16_ohm_m2": 17.0, "lowest_plasma_frequency_eV": 3.48, "highest_plasma_frequency_eV": 3.72, "resistivity_times_mean_free_path_along_best_axis_1e-16_ohm_m2": 15.9, "resistivity_times_mean_free_path_along_worst_axis_1e-16_ohm_m2": 17.5}, "ground_state": {"method": "r²SCAN", "program": "dft", "energy_above_hull_meV_per_atom": 54, "magnetic_order": "none"}, "notes_on_the_results": {"notes": ["The plasma frequency is 3.48 eV in the ab plane and 3.72 along c, with a root mean square of 3.56. On their own k-mesh, these sums have 0.68 states per eV and atom at the Fermi level.", "The resistivity times λ is 17.5 × 10⁻¹⁶ Ω m² in the ab plane and 15.9 along c, with a harmonic mean of 17.0."]}, "run_times": {"this_property": ["r²SCAN single point with band energies (8 atoms, 256 k-points, bands at 58 k-points): 17 s on 4 vCPUs (AMD EPYC).", "r²SCAN single point with band energies, 4 runs (8 atoms, 256 k-points): from 7 s (bands at 132 k-points) to 12 s (bands at 320 k-points) on 16 vCPUs (AMD EPYC), summing to 38 s.", "BoltzTraP2, band interpolation and Boltzmann transport, 3 runs (8 atoms, 5 bands): from 3 s (58 irreducible k-points) to 4 s (290 irreducible k-points) on 4 vCPUs (Intel Xeon), summing to 10 s.", "Together these used 12 vCPU-minutes."]}}